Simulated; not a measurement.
{"formula": "NiPdTe4", "space_group": "P2/m", "property": "electric field gradients and quadrupole couplings", "method": {"name": "r²SCAN+rVV10", "program": "our DFT code", "known_error": "In our tests on 74 crystals, 83 quadrupole couplings of various elements lay typically 10% from the measured ones, and within 25% four times in five, though small ones can be far off."}, "notes": ["The gradients are for atoms at rest. Vzz is the tensor's principal value of largest size. A coupling is the size of eQVzz/h, for the isotope's tabulated quadrupole moment Q (Stone, IAEA, INDC(NDS)-0833, 2021). A site's number counts its element's sites in the structure's order.", "Spin–orbit coupling is left out, which can move the gradients at and beside Te. In our tests it moved some heavy elements' by next to nothing, and Bi's in Bi₂Se₃ by over half.", "The gradient at Pd is what is left of large parts that cancel. In our repeats of gradients over 0.3 × 10²¹ V/m² that passed our other checks, our DFT code's and VASP's sizes differed by over a quarter at 3 of 36 sites of Pd and 12 of 55 of Pt.", "The gradient at Ni is less sure than the known error says. In our repeats of gradients over 0.3 × 10²¹ V/m² that passed our other checks, our DFT code's and VASP's sizes differed by over a quarter at 17 of 48 sites of Ni and 12 of 44 of Ir, against 4% of all others."], "caution": "Some of these results are doubtful; see the notes after them.", "structure": {"cell": {"a": 5.211, "b": 3.947, "c": 6.87, "beta": 89.66}, "sites": [["Ni", "1a", 0, 0, 0], ["Pd", "1f", 0, 0.5, 0.5], ["Te", "2m", 0.2599, 0, 0.3183], ["Te", "2n", 0.2521, 0.5, 0.8427]], "relaxed_in": "r²SCAN+rVV10", "starting_structure": "a calculated one from the Alexandria database"}, "values": {"sites": {"Ni": {"Vzz_1e21_V_per_m2": -0.92, "asymmetry": 0.85, "Vzz_axis": "at 51° to its shortest bond (to Te)", "isotope": "61Ni", "quadrupole_coupling_size_MHz": 3.59, "highest_NQR_line_MHz": 2.0}, "Pd": {"Vzz_1e21_V_per_m2": 1.95, "asymmetry": 0.28, "isotope": "105Pd", "quadrupole_coupling_size_MHz": 31.1, "highest_NQR_line_MHz": 9.18}, "Te1": {"Vzz_1e21_V_per_m2": 8.35, "asymmetry": 0.59}, "Te2": {"Vzz_1e21_V_per_m2": 12.5, "asymmetry": 0.17}}}, "ground_state": {"method": "r²SCAN+rVV10", "program": "our DFT code", "energy_above_hull_meV_per_atom": 6, "magnetic_order": "none"}, "notes_on_the_results": {"notes": ["At Ni, a coarser mesh of k-points changes the gradient by 10%.", "By Löwdin's projections, Ni's d orbitals hold 8.84 electrons, and dxy + dx²−y² − (dxz + dyz)/2 − dz² is −0.01, with z along the axis of Vzz. These counts move charge from anions to cations, so they compare only between sites with like neighbours, and to about 0.03 electron. A positive imbalance makes Vzz more positive, but uneven p orbitals, which aren't counted, often outweigh it.", "At Pd, Te1 and Te2, a coarser mesh of k-points may change the gradient by up to a quarter, or by 0.04 × 10²¹ V/m² where it is small.", "Where the asymmetry is near 1, Vzz's sign and axis say little."]}, "run_times": {"this_property": ["Our DFT code, r²SCAN+rVV10 single point with electric field gradients, 2 runs (6 atoms): 16 s (1,296 k-points) and 29 s (2,688 k-points) on 16 vCPUs (AMD EPYC).", "Our DFT code, r²SCAN+rVV10 single point (6 atoms, 630 k-points): 13 s on 16 vCPUs (AMD EPYC).", "Together these used 15 vCPU-minutes."]}}